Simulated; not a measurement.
{"formula": "La2Zr2O5Se2", "space_group": "I4/mmm", "property": "band gap under pressure", "method": {"name": "r²SCAN, from cells of slightly less and more volume with the shape and atoms relaxed, at 0 K", "program": "dft", "known_error": "In our tests of r²SCAN on nine mostly stiff crystals without moments, the gap's dE/d ln V was on average 1.0 eV from the measured one and its dE/dP 7 meV per GPa, though a soft crystal's error per GPa can be many times that."}, "notes": ["The remaining notes are on the crystal's structure and ground state.", "The gap in r²SCAN is typically 20 to 30% too narrow, by our tests."], "caution": "Some of these results are doubtful; see the notes after them.", "values": {"gap_slope_with_pressure_meV_per_GPa": null, "gap_slope_with_log_volume_eV": null, "least_direct_gap_slope_with_log_volume_eV": null, "hydrostatic_bulk_modulus_GPa": 109}, "structure": {"cell": {"a": 4.078, "c": 24.887}, "sites": [["La", "4e", 0, 0, 0.3352], ["Zr", "4e", 0, 0, 0.0783], ["O", "2a", 0, 0, 0], ["O", "8g", 0, 0.5, 0.0995], ["Se", "4e", 0, 0, 0.2041]], "relaxed_in": "r²SCAN", "starting_structure": "a calculated one from the Alexandria database"}, "ground_state": {"method": "r²SCAN", "program": "dft", "energy_above_hull_meV_per_atom": 15, "band_gap_eV": 2.25, "magnetic_order": "none"}, "notes_on_the_results": {"notes": ["With 2% less and more volume (steps of 0.02 in ln V), and the shape and atoms relaxed, the pressure changes by +2.36 and −2.02 GPa, which is a bulk modulus of 109 GPa. Each 1% of volume changes a by 0.25% and c by 0.51%.", "The r²SCAN gap changes by −41 meV when squeezed and by +5 meV when stretched. Those make no single slope. The squeezed side alone gives a dE/d ln V of 2.07 eV and the stretched side 0.24, and neither counts as a result.", "The least direct gap changes by −41 meV when squeezed and by +5 meV when stretched. Those make no single slope. The squeezed side alone gives a dE/d ln V of 2.07 eV and the stretched side 0.24, and neither counts as a result."]}, "run_times": {"this_property": ["r²SCAN relaxation in a fixed cell, 7 runs (11 atoms, 243 k-points): from 6 s (1 step) to 14 s (5 steps) on 16 vCPUs (AMD EPYC), summing to 75 s.", "r²SCAN single point with band energies, 3 runs (11 atoms, 49 k-points): from 9 s to 14 s (both of those: bands at 26 k-points) on 4 vCPUs (AMD EPYC), summing to 37 s.", "Together these used 22 vCPU-minutes."]}}